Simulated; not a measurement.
{"material": "amorphous Ca₀.₈Al₀.₂O₁.₁ on GaN", "family": "amorphous insulators on GaN and silicon carbide", "design": {"channel": "GaN", "host": "Ca", "guest": "Al", "share": 0.2, "nitrogen": 0}, "what": "one periodic stack of amorphous Ca₀.₈Al₀.₂O₁.₁ and GaN(0001), with two interfaces", "formula": "Al12Ca48Ga120H18N120O75", "method": "Quenched from the melt with the learned potential PET-MAD, and partly relaxed in r²SCAN with the channel's inner planes held. The barriers use this stack's line-up, HSE06 edges for the channel, and dielectric-dependent PBE0 edges for the vibrating glass. The channel is two mirrored halves, whose backs are capped with hydrogen and face each other across a gap.", "check_against_measurements": {"summary": "Barriers for holes were compared with 18 photoemission values from three groups, mostly of simple oxides on GaN. A change of insulator within one group's values was 0.63 eV off, against 1.03 eV for predicting no change, but among the metal oxides alone it was hardly better than predicting no change. Barriers for electrons failed the same check (1.6 eV off, no better than no change), and oxynitrides, the interface's own dipole and the other properties are unchecked.", "properties": {"barrier for holes": {"bar": "missed, with an error in a change of 0.63 eV, where 0.5 was allowed and predicting no change gives 1.03", "least_change_taken_as_resolved": "0.65 eV"}}, "failed": {"barrier for electrons": "an error in a change of 1.63 eV, against a bar of 0.50 and 1.60 for predicting no change"}}, "known_limit": "Against 12 measured cases on GaN and SiC, ten of this method's conduction edges were within about 0.8 eV, as often high as low. MgO's was about 3 eV too low, and that of an oxide of Al and Ti 1.5 eV too high. So a change in the barrier for electrons between insulators was no better than predicting none.", "caveats": ["By our own rule, a cell is partly crystallised if its cations' strongest Bragg peak is over half a perfect crystal's. Glassy ones have 0.15 to 0.4 of it, and some lie between.", "The hybrid's gaps of these glasses can miss those of real films by about 2 eV either way. Silica's is 9.9 eV against a measured 8.9 (Afanas'ev and Stesmans, 2000), and MgO's barriers on GaN are 2.3 eV for holes and 0.1 for electrons, against a measured 1.2 and 2.8 (Supardan and colleagues, 2019)."], "quench_ps": 13.8, "partly_crystallised": false, "strongest_bragg_peak_of_the_cations": 0.172, "barriers_ev": {"electrons": 1.002, "holes": 1.32}, "r2scan_gap_at_one_k_point_ev": 2.219, "largest_force_left_ev_angstrom": 0.204, "structure_from_learned_potential": {"lattice_angstrom": [[9.567, 5.524, 0.0], [-9.567, 5.524, 0.0], [0.0, 0.0, 52.181]], "sites_fractional": [["Ga", 0.0059, 0.5039, 0.5378], ["Ga", 0.1667, 0.8333, 0.5391], ["Ga", 0.0006, 0.9997, 0.5371], ["Ga", 0.1717, 0.3348, 0.538], ["Ga", 0.3356, 0.668, 0.5371], ["Ga", 0.3321, 0.1622, 0.539], ["Ga", 0.5009, 0.4999, 0.5401], ["Ga", 0.6733, 0.8405, 0.5383], ["Ga", 0.4994, 0.9984, 0.5387], ["Ga", 0.6702, 0.3315, 0.5304], ["Ga", 0.8307, 0.6706, 0.5401], ["Ga", 0.8346, 0.1679, 0.5367], ["N", 0.1692, 0.6693, 0.525], ["N", 0.3323, 0.9991, 0.5258], ["N", 0.1707, 0.1679, 0.5253], ["N", 0.3365, 0.5004, 0.5257], ["N", 0.5029, 0.8346, 0.5255], ["N", 0.5004, 0.3314, 0.5266], ["N", 0.6645, 0.6667, 0.526], ["N", 0.8374, 0.0034, 0.5245], ["N", 0.6648, 0.1633, 0.5238], ["N", 0.8363, 0.5028, 0.5262], ["N", 0.0001, 0.8314, 0.5258], ["N", 0.0054, 0.3374, 0.5256], ["Ga", 0.1676, 0.6678, 0.488], ["Ga", 0.3329, 0.9996, 0.4885], ["Ga", 0.1669, 0.1668, 0.4881], ["Ga", 0.3337, 0.5001, 0.4884], ["Ga", 0.5007, 0.8334, 0.4883], ["Ga", 0.4975, 0.3332, 0.4878], ["Ga", 0.6662, 0.6668, 0.4888], ["Ga", 0.8337, 0.9998, 0.4877], ["Ga", 0.666, 0.1639, 0.4868], ["Ga", 0.8362, 0.5032, 0.4877], ["Ga", 0.0004, 0.833, 0.4885], ["Ga", 0.0013, 0.3341, 0.4882], ["N", 0.0, 0.5, 0.4757], ["N", 0.1667, 0.8333, 0.4757], ["N", 0.0, 0.0, 0.4757], ["N", 0.1667, 0.3333, 0.4757], ["N", 0.3333, 0.6667, 0.4757], ["N", 0.3333, 0.1667, 0.4757], ["N", 0.5, 0.5, 0.4757], ["N", 0.6667, 0.8333, 0.4757], ["N", 0.5, 0.0, 0.4757], ["N", 0.6667, 0.3333, 0.4757], ["N", 0.8333, 0.6667, 0.4757], ["N", 0.8333, 0.1667, 0.4757], ["Ga", 0.0, 0.5, 0.4382], ["Ga", 0.1667, 0.8333, 0.4382], ["Ga", 0.0, 0.0, 0.4382], ["Ga", 0.1667, 0.3333, 0.4382], ["Ga", 0.3333, 0.6667, 0.4382], ["Ga", 0.3333, 0.1667, 0.4382], ["Ga", 0.5, 0.5, 0.4382], ["Ga", 0.6667, 0.8333, 0.4382], ["Ga", 0.5, 0.0, 0.4382], ["Ga", 0.6667, 0.3333, 0.4382], ["Ga", 0.8333, 0.6667, 0.4382], ["Ga", 0.8333, 0.1667, 0.4382], ["N", 0.1667, 0.6667, 0.4259], ["N", 0.3333, 1.0, 0.4259], ["N", 0.1667, 0.1667, 0.4259], ["N", 0.3333, 0.5, 0.4259], ["N", 0.5, 0.8333, 0.4259], ["N", 0.5, 0.3333, 0.4259], ["N", 0.6667, 0.6667, 0.4259], ["N", 0.8333, 1.0, 0.4259], ["N", 0.6667, 0.1667, 0.4259], ["N", 0.8333, 0.5, 0.4259], ["N", 0.0, 0.8333, 0.4259], ["N", 1.0, 0.3333, 0.4259], ["Ga", 0.1667, 0.6667, 0.3884], ["Ga", 0.3333, 1.0, 0.3884], ["Ga", 0.1667, 0.1667, 0.3884], ["Ga", 0.3333, 0.5, 0.3884], ["Ga", 0.5, 0.8333, 0.3884], ["Ga", 0.5, 0.3333, 0.3884], ["Ga", 0.6667, 0.6667, 0.3884], ["Ga", 0.8333, 1.0, 0.3884], ["Ga", 0.6667, 0.1667, 0.3884], ["Ga", 0.8333, 0.5, 0.3884], ["Ga", 0.0, 0.8333, 0.3884], ["Ga", 1.0, 0.3333, 0.3884], ["N", 0.0, 0.5, 0.3761], ["N", 0.1667, 0.8333, 0.3761], ["N", 0.0, 0.0, 0.3761], ["N", 0.1667, 0.3333, 0.3761], ["N", 0.3333, 0.6667, 0.3761], ["N", 0.3333, 0.1667, 0.3761], ["N", 0.5, 0.5, 0.3761], ["N", 0.6667, 0.8333, 0.3761], ["N", 0.5, 0.0, 0.3761], ["N", 0.6667, 0.3333, 0.3761], ["N", 0.8333, 0.6667, 0.3761], ["N", 0.8333, 0.1667, 0.3761], ["Ga", 0.0, 0.5, 0.3386], ["Ga", 0.1667, 0.8333, 0.3386], ["Ga", 0.0, 0.0, 0.3386], ["Ga", 0.1667, 0.3333, 0.3386], ["Ga", 0.3333, 0.6667, 0.3386], ["Ga", 0.3333, 0.1667, 0.3386], ["Ga", 0.5, 0.5, 0.3386], ["Ga", 0.6667, 0.8333, 0.3386], ["Ga", 0.5, 0.0, 0.3386], ["Ga", 0.6667, 0.3333, 0.3386], ["Ga", 0.8333, 0.6667, 0.3386], ["Ga", 0.8333, 0.1667, 0.3386], ["N", 0.1667, 0.6667, 0.3263], ["N", 0.3333, 1.0, 0.3263], ["N", 0.1667, 0.1667, 0.3263], ["N", 0.3333, 0.5, 0.3263], ["N", 0.5, 0.8333, 0.3263], ["N", 0.5, 0.3333, 0.3263], ["N", 0.6667, 0.6667, 0.3263], ["N", 0.8333, 1.0, 0.3263], ["N", 0.6667, 0.1667, 0.3263], ["N", 0.8333, 0.5, 0.3263], ["N", 0.0, 0.8333, 0.3263], ["N", 1.0, 0.3333, 0.3263], ["H", 0.3333, 1.0, 0.3068], ["H", 0.1667, 0.1667, 0.3068], ["H", 0.3333, 0.5, 0.3068], ["H", 0.5, 0.8333, 0.3068], ["H", 0.6667, 0.6667, 0.3068], ["H", 0.6667, 0.1667, 0.3068], ["H", 0.8333, 0.5, 0.3068], ["H", 0.0, 0.8333, 0.3068], ["H", 1.0, 0.3333, 0.3068], ["Ga", 0.004, 0.4956, 1.0], ["Ga", 0.1723, 0.8342, 0.9983], ["Ga", 0.9901, 0.0045, 0.9988], ["Ga", 0.1686, 0.3283, 0.0024], ["Ga", 0.3387, 0.6714, 0.0013], ["Ga", 0.327, 0.1619, 0.9971], ["Ga", 0.5016, 0.4988, 0.0072], ["Ga", 0.6636, 0.8275, 0.0006], ["Ga", 0.5052, 0.003, 0.9986], ["Ga", 0.6642, 0.3373, 0.9988], ["Ga", 0.8434, 0.6713, 0.9969], ["Ga", 0.8309, 0.1725, 0.9988], ["N", 0.1689, 0.6668, 0.0119], ["N", 0.3362, 0.0009, 0.0111], ["N", 0.1635, 0.1609, 0.0127], ["N", 0.3364, 0.5038, 0.0137], ["N", 0.5013, 0.8347, 0.0128], ["N", 0.4924, 0.3275, 0.0126], ["N", 0.6733, 0.6642, 0.0124], ["N", 0.8241, 0.0001, 0.0122], ["N", 0.6651, 0.1724, 0.0123], ["N", 0.8381, 0.5019, 0.0109], ["N", 0.0043, 0.839, 0.0107], ["N", 0.002, 0.3311, 0.0129], ["Ga", 0.1665, 0.6672, 0.0495], ["Ga", 0.3339, 0.0002, 0.0487], ["Ga", 0.1665, 0.1647, 0.0496], ["Ga", 0.3323, 0.5006, 0.0511], ["Ga", 0.5005, 0.8345, 0.0499], ["Ga", 0.4987, 0.3296, 0.0502], ["Ga", 0.6701, 0.6684, 0.0503], ["Ga", 0.8329, 0.001, 0.0494], ["Ga", 0.6665, 0.1671, 0.0492], ["Ga", 0.8339, 0.5005, 0.0488], ["Ga", 0.0011, 0.8346, 0.0485], ["Ga", 0.9992, 0.3326, 0.0499], ["N", 0.0, 0.5, 0.062], ["N", 0.1667, 0.8333, 0.062], ["N", 0.0, 0.0, 0.062], ["N", 0.1667, 0.3333, 0.062], ["N", 0.3333, 0.6667, 0.062], ["N", 0.3333, 0.1667, 0.062], ["N", 0.5, 0.5, 0.062], ["N", 0.6667, 0.8333, 0.062], ["N", 0.5, 0.0, 0.062], ["N", 0.6667, 0.3333, 0.062], ["N", 0.8333, 0.6667, 0.062], ["N", 0.8333, 0.1667, 0.062], ["Ga", 0.0, 0.5, 0.0995], ["Ga", 0.1667, 0.8333, 0.0995], ["Ga", 0.0, 0.0, 0.0995], ["Ga", 0.1667, 0.3333, 0.0995], ["Ga", 0.3333, 0.6667, 0.0995], ["Ga", 0.3333, 0.1667, 0.0995], ["Ga", 0.5, 0.5, 0.0995], ["Ga", 0.6667, 0.8333, 0.0995], ["Ga", 0.5, 0.0, 0.0995], ["Ga", 0.6667, 0.3333, 0.0995], ["Ga", 0.8333, 0.6667, 0.0995], ["Ga", 0.8333, 0.1667, 0.0995], ["N", 0.1667, 0.6667, 0.1118], ["N", 0.3333, 1.0, 0.1118], ["N", 0.1667, 0.1667, 0.1118], ["N", 0.3333, 0.5, 0.1118], ["N", 0.5, 0.8333, 0.1118], ["N", 0.5, 0.3333, 0.1118], ["N", 0.6667, 0.6667, 0.1118], ["N", 0.8333, 1.0, 0.1118], ["N", 0.6667, 0.1667, 0.1118], ["N", 0.8333, 0.5, 0.1118], ["N", 0.0, 0.8333, 0.1118], ["N", 1.0, 0.3333, 0.1118], ["Ga", 0.1667, 0.6667, 0.1493], ["Ga", 0.3333, 1.0, 0.1493], ["Ga", 0.1667, 0.1667, 0.1493], ["Ga", 0.3333, 0.5, 0.1493], ["Ga", 0.5, 0.8333, 0.1493], ["Ga", 0.5, 0.3333, 0.1493], ["Ga", 0.6667, 0.6667, 0.1493], ["Ga", 0.8333, 1.0, 0.1493], ["Ga", 0.6667, 0.1667, 0.1493], ["Ga", 0.8333, 0.5, 0.1493], ["Ga", 0.0, 0.8333, 0.1493], ["Ga", 1.0, 0.3333, 0.1493], ["N", 0.0, 0.5, 0.1616], ["N", 0.1667, 0.8333, 0.1616], ["N", 0.0, 0.0, 0.1616], ["N", 0.1667, 0.3333, 0.1616], ["N", 0.3333, 0.6667, 0.1616], ["N", 0.3333, 0.1667, 0.1616], ["N", 0.5, 0.5, 0.1616], ["N", 0.6667, 0.8333, 0.1616], ["N", 0.5, 0.0, 0.1616], ["N", 0.6667, 0.3333, 0.1616], ["N", 0.8333, 0.6667, 0.1616], ["N", 0.8333, 0.1667, 0.1616], ["Ga", 0.0, 0.5, 0.1991], ["Ga", 0.1667, 0.8333, 0.1991], ["Ga", 0.0, 0.0, 0.1991], ["Ga", 0.1667, 0.3333, 0.1991], ["Ga", 0.3333, 0.6667, 0.1991], ["Ga", 0.3333, 0.1667, 0.1991], ["Ga", 0.5, 0.5, 0.1991], ["Ga", 0.6667, 0.8333, 0.1991], ["Ga", 0.5, 0.0, 0.1991], ["Ga", 0.6667, 0.3333, 0.1991], ["Ga", 0.8333, 0.6667, 0.1991], ["Ga", 0.8333, 0.1667, 0.1991], ["N", 0.1667, 0.6667, 0.2114], ["N", 0.3333, 1.0, 0.2114], ["N", 0.1667, 0.1667, 0.2114], ["N", 0.3333, 0.5, 0.2114], ["N", 0.5, 0.8333, 0.2114], ["N", 0.5, 0.3333, 0.2114], ["N", 0.6667, 0.6667, 0.2114], ["N", 0.8333, 1.0, 0.2114], ["N", 0.6667, 0.1667, 0.2114], ["N", 0.8333, 0.5, 0.2114], ["N", 0.0, 0.8333, 0.2114], ["N", 1.0, 0.3333, 0.2114], ["H", 0.3333, 1.0, 0.2309], ["H", 0.1667, 0.1667, 0.2309], ["H", 0.3333, 0.5, 0.2309], ["H", 0.5, 0.8333, 0.2309], ["H", 0.6667, 0.6667, 0.2309], ["H", 0.6667, 0.1667, 0.2309], ["H", 0.8333, 0.5, 0.2309], ["H", 0.0, 0.8333, 0.2309], ["H", 1.0, 0.3333, 0.2309], ["Ca", 0.7772, 0.0901, 0.7182], ["Ca", 0.8595, 0.8694, 0.6674], ["Al", 0.6971, 0.8672, 0.7669], ["O", 0.446, 0.0966, 0.91], ["O", 0.9692, 0.2307, 0.8101], ["O", 0.3209, 0.252, 0.7117], ["O", 0.9783, 0.7912, 0.691], ["O", 0.5948, 0.5736, 0.858], ["O", 0.5351, 0.7798, 0.7503], ["O", 0.8695, 0.6851, 0.962], ["O", 0.9592, 0.0154, 0.9644], ["Ca", 0.2647, 0.614, 0.6572], ["O", 0.9419, 0.6425, 0.7355], ["Al", 0.5009, 0.6934, 0.9456], ["Ca", 0.5186, 0.6812, 0.5895], ["Al", 0.1901, 0.4176, 0.8916], ["Ca", 0.2256, 0.7183, 0.8669], ["O", 0.746, 0.1194, 0.9127], ["O", 0.3264, 0.6619, 0.5728], ["O", 0.3172, 0.5788, 0.7101], ["Ca", 0.3353, 0.1298, 0.8778], ["O", 0.461, 0.3542, 0.6323], ["Ca", 0.4533, 0.3558, 0.7907], ["Ca", 0.1666, 0.3298, 0.696], ["Ca", 0.1045, 0.9651, 0.9492], ["O", 0.51, 0.7988, 0.9192], ["O", 0.3975, 0.522, 0.8083], ["O", 0.1369, 0.1645, 0.6176], ["Ca", 0.1963, 0.9933, 0.7008], ["O", 0.8217, 0.8129, 0.7685], ["O", 0.9013, 0.741, 0.6333], ["O", 0.6343, 0.3618, 0.9655], ["O", 0.5767, 0.5148, 0.7408], ["O", 0.0663, 0.0894, 0.6769], ["Al", 0.7219, 0.2638, 0.6298], ["Ca", 0.4343, 0.0202, 0.7509], ["Ca", 0.2676, 0.178, 0.6522], ["Ca", 0.6754, 0.4232, 0.8433], ["O", 0.0904, 0.6688, 0.8998], ["O", 0.6915, 0.8638, 0.573], ["O", 0.2267, 0.5949, 0.7694], ["Ca", 0.3477, 0.9925, 0.5993], ["O", 0.3463, 0.6548, 0.964], ["O", 0.4212, 0.2099, 0.7574], ["O", 0.4364, 0.6431, 0.6289], ["O", 0.4824, 0.8262, 0.6685], ["Ca", 0.6355, 0.6677, 0.8179], ["O", 0.4265, 0.2543, 0.8388], ["O", 0.1718, 0.3148, 0.5736], ["O", 0.0311, 0.5289, 0.5734], ["Ca", 0.4182, 0.7637, 0.7892], ["Al", 0.2704, 0.2032, 0.7442], ["Ca", 0.4501, 0.8323, 0.7108], ["O", 0.9292, 0.285, 0.6963], ["O", 0.7204, 0.8932, 0.6317], ["O", 0.8384, 0.4511, 0.9167], ["O", 0.6731, 0.4974, 0.8032], ["Ca", 0.3236, 0.3219, 0.9362], ["O", 0.0178, 0.0108, 0.572], ["O", 0.1764, 0.8179, 0.5745], ["O", 0.5699, 0.0878, 0.7139], ["O", 0.896, 0.493, 0.8577], ["Ca", 0.5117, 0.0491, 0.6653], ["O", 0.5555, 0.1192, 0.6226], ["Ca", 0.7194, 0.0869, 0.8013], ["O", 0.1136, 0.045, 0.7436], ["Ca", 0.9017, 0.2925, 0.8475], ["O", 0.673, 0.1644, 0.8425], ["Ca", 0.1682, 0.4176, 0.7943], ["Ca", 0.9869, 0.1886, 0.6489], ["Ca", 0.0895, 0.7714, 0.653], ["Ca", 0.3714, 0.4206, 0.8481], ["O", 0.303, 0.5609, 0.8719], ["O", 0.162, 0.6752, 0.6196], ["Ca", 0.5897, 0.6628, 0.7079], ["Ca", 0.9204, 0.6099, 0.6015], ["Ca", 0.3691, 0.8854, 0.9358], ["O", 0.7447, 0.4165, 0.6157], ["O", 0.8207, 0.1971, 0.9647], ["O", 0.6474, 0.8566, 0.8001], ["O", 0.1832, 0.827, 0.9625], ["Al", 0.9494, 0.5036, 0.8894], ["O", 0.0165, 0.3791, 0.8857], ["O", 0.1915, 0.3873, 0.6544], ["O", 0.6396, 0.7821, 0.9663], ["O", 0.7201, 0.2834, 0.6629], ["O", 0.3566, 0.9419, 0.8612], ["O", 0.2577, 0.2996, 0.889], ["O", 0.7591, 0.4674, 0.6969], ["Ca", 0.6985, 0.5285, 0.939], ["O", 0.2756, 0.8597, 0.7241], ["O", 0.8208, 0.1904, 0.57], ["Al", 0.1604, 0.1569, 0.5847], ["Ca", 0.7489, 0.9898, 0.9461], ["O", 0.5269, 0.995, 0.9642], ["Al", 0.1987, 0.4929, 0.9559], ["Al", 0.9192, 0.623, 0.7023], ["O", 0.7608, 0.8829, 0.7087], ["Ca", 0.5534, 0.3213, 0.7198], ["O", 0.5, 0.0087, 0.5729], ["Al", 0.5727, 0.7643, 0.6487], ["Ca", 0.624, 0.1939, 0.9408], ["O", 0.7964, 0.0516, 0.7613], ["Ca", 0.4527, 0.0725, 0.827], ["O", 0.0127, 0.5625, 0.6822], ["Al", 0.1889, 0.674, 0.5861], ["O", 0.5054, 0.5487, 0.9315], ["Ca", 0.0012, 0.0895, 0.7768], ["O", 0.2986, 0.1482, 0.9623], ["O", 0.4901, 0.4821, 0.575], ["O", 0.2316, 0.3045, 0.7659], ["Ca", 0.3151, 0.4165, 0.6173], ["O", 0.2114, 0.356, 0.9685], ["Ca", 0.1488, 0.6366, 0.7332], ["Ca", 0.9933, 0.3304, 0.5914], ["O", 0.8509, 0.2231, 0.6231], ["Ca", 0.8588, 0.8588, 0.5995], ["Ca", 0.0165, 0.6387, 0.9414], ["Ca", 0.3783, 0.5363, 0.7485], ["Al", 0.8586, 0.3834, 0.6839], ["Ca", 0.926, 0.8607, 0.73], ["O", 0.2833, 0.987, 0.6614], ["O", 0.6353, 0.67, 0.6671], ["Ca", 0.7695, 0.5895, 0.7647], ["Ca", 0.5399, 0.3319, 0.5946], ["O", 0.1941, 0.45, 0.9243], ["O", 0.8193, 0.6746, 0.5743], ["Ca", 0.6797, 0.0316, 0.5974], ["O", 0.4809, 0.9894, 0.7911], ["Ca", 0.5138, 0.6412, 0.8912], ["Ca", 0.9313, 0.3036, 0.9289], ["Ca", 0.6749, 0.5057, 0.6498], ["O", 0.3188, 0.1583, 0.5756], ["O", 0.0466, 0.492, 0.9649], ["Ca", 0.5828, 0.0473, 0.8834]]}, "structure_after_r2scan": {"lattice_angstrom": [[9.567, 5.524, 0.0], [-9.567, 5.524, 0.0], [0.0, 0.0, 52.181]], "sites_fractional": [["Ga", 0.003, 0.5046, 0.5377], ["Ga", 0.1655, 0.8339, 0.5388], ["Ga", 0.9988, 0.9994, 0.5372], ["Ga", 0.1702, 0.3347, 0.5381], ["Ga", 0.3322, 0.6674, 0.5375], ["Ga", 0.3309, 0.1625, 0.5391], ["Ga", 0.5, 0.5, 0.5408], ["Ga", 0.6709, 0.8396, 0.5384], ["Ga", 0.4977, 0.9989, 0.5387], ["Ga", 0.6686, 0.3307, 0.5307], ["Ga", 0.8296, 0.6702, 0.5402], ["Ga", 0.832, 0.167, 0.5362], ["N", 0.1672, 0.6693, 0.525], ["N", 0.331, 0.9998, 0.5258], ["N", 0.1691, 0.1677, 0.5255], ["N", 0.3356, 0.5007, 0.5261], ["N", 0.5001, 0.8339, 0.5258], ["N", 0.4991, 0.3319, 0.527], ["N", 0.6633, 0.6664, 0.5263], ["N", 0.8356, 0.0024, 0.5246], ["N", 0.6627, 0.1627, 0.5236], ["N", 0.8341, 0.5027, 0.5262], ["N", 0.9987, 0.8317, 0.526], ["N", 0.0041, 0.3379, 0.5257], ["Ga", 0.1675, 0.6679, 0.488], ["Ga", 0.3328, 0.9998, 0.4885], ["Ga", 0.1668, 0.1667, 0.4882], ["Ga", 0.3338, 0.5003, 0.4886], ["Ga", 0.5003, 0.8334, 0.4885], ["Ga", 0.4973, 0.3333, 0.488], ["Ga", 0.666, 0.6667, 0.489], ["Ga", 0.8335, 0.9995, 0.4877], ["Ga", 0.6657, 0.1639, 0.4867], ["Ga", 0.8358, 0.5031, 0.4877], ["Ga", 0.0001, 0.833, 0.4886], ["Ga", 0.0014, 0.3343, 0.4883], ["N", 0.0, 0.5, 0.4757], ["N", 0.1667, 0.8333, 0.4757], ["N", 0.0, 0.0, 0.4757], ["N", 0.1667, 0.3333, 0.4757], ["N", 0.3333, 0.6667, 0.4757], ["N", 0.3333, 0.1667, 0.4757], ["N", 0.5, 0.5, 0.4757], ["N", 0.6667, 0.8333, 0.4757], ["N", 0.5, 0.0, 0.4757], ["N", 0.6667, 0.3333, 0.4757], ["N", 0.8333, 0.6667, 0.4757], ["N", 0.8333, 0.1667, 0.4757], ["Ga", 0.0, 0.5, 0.4382], ["Ga", 0.1667, 0.8333, 0.4382], ["Ga", 0.0, 0.0, 0.4382], ["Ga", 0.1667, 0.3333, 0.4382], ["Ga", 0.3333, 0.6667, 0.4382], ["Ga", 0.3333, 0.1667, 0.4382], ["Ga", 0.5, 0.5, 0.4382], ["Ga", 0.6667, 0.8333, 0.4382], ["Ga", 0.5, 0.0, 0.4382], ["Ga", 0.6667, 0.3333, 0.4382], ["Ga", 0.8333, 0.6667, 0.4382], ["Ga", 0.8333, 0.1667, 0.4382], ["N", 0.1667, 0.6667, 0.4259], ["N", 0.3333, 1.0, 0.4259], ["N", 0.1667, 0.1667, 0.4259], ["N", 0.3333, 0.5, 0.4259], ["N", 0.5, 0.8333, 0.4259], ["N", 0.5, 0.3333, 0.4259], ["N", 0.6667, 0.6667, 0.4259], ["N", 0.8333, 1.0, 0.4259], ["N", 0.6667, 0.1667, 0.4259], ["N", 0.8333, 0.5, 0.4259], ["N", 0.0, 0.8333, 0.4259], ["N", 1.0, 0.3333, 0.4259], ["Ga", 0.1667, 0.6667, 0.3884], ["Ga", 0.3333, 1.0, 0.3884], ["Ga", 0.1667, 0.1667, 0.3884], ["Ga", 0.3333, 0.5, 0.3884], ["Ga", 0.5, 0.8333, 0.3884], ["Ga", 0.5, 0.3333, 0.3884], ["Ga", 0.6667, 0.6667, 0.3884], ["Ga", 0.8333, 1.0, 0.3884], ["Ga", 0.6667, 0.1667, 0.3884], ["Ga", 0.8333, 0.5, 0.3884], ["Ga", 0.0, 0.8333, 0.3884], ["Ga", 1.0, 0.3333, 0.3884], ["N", 0.0, 0.5, 0.3761], ["N", 0.1667, 0.8333, 0.3761], ["N", 0.0, 0.0, 0.3761], ["N", 0.1667, 0.3333, 0.3761], ["N", 0.3333, 0.6667, 0.3761], ["N", 0.3333, 0.1667, 0.3761], ["N", 0.5, 0.5, 0.3761], ["N", 0.6667, 0.8333, 0.3761], ["N", 0.5, 0.0, 0.3761], ["N", 0.6667, 0.3333, 0.3761], ["N", 0.8333, 0.6667, 0.3761], ["N", 0.8333, 0.1667, 0.3761], ["Ga", 0.0, 0.5, 0.3386], ["Ga", 0.1667, 0.8333, 0.3386], ["Ga", 0.0, 0.0, 0.3386], ["Ga", 0.1667, 0.3333, 0.3386], ["Ga", 0.3333, 0.6667, 0.3386], ["Ga", 0.3333, 0.1667, 0.3386], ["Ga", 0.5, 0.5, 0.3386], ["Ga", 0.6667, 0.8333, 0.3386], ["Ga", 0.5, 0.0, 0.3386], ["Ga", 0.6667, 0.3333, 0.3386], ["Ga", 0.8333, 0.6667, 0.3386], ["Ga", 0.8333, 0.1667, 0.3386], ["N", 0.1667, 0.6667, 0.3263], ["N", 0.3333, 1.0, 0.3263], ["N", 0.1667, 0.1667, 0.3263], ["N", 0.3333, 0.5, 0.3263], ["N", 0.5, 0.8333, 0.3263], ["N", 0.5, 0.3333, 0.3263], ["N", 0.6667, 0.6667, 0.3263], ["N", 0.8333, 1.0, 0.3263], ["N", 0.6667, 0.1667, 0.3263], ["N", 0.8333, 0.5, 0.3263], ["N", 0.0, 0.8333, 0.3263], ["N", 1.0, 0.3333, 0.3263], ["H", 0.3333, 1.0, 0.3068], ["H", 0.1667, 0.1667, 0.3068], ["H", 0.3333, 0.5, 0.3068], ["H", 0.5, 0.8333, 0.3068], ["H", 0.6667, 0.6667, 0.3068], ["H", 0.6667, 0.1667, 0.3068], ["H", 0.8333, 0.5, 0.3068], ["H", 0.0, 0.8333, 0.3068], ["H", 1.0, 0.3333, 0.3068], ["Ga", 0.0013, 0.4974, 0.9998], ["Ga", 0.1685, 0.8345, 0.9984], ["Ga", 0.9966, 0.9997, 0.9965], ["Ga", 0.1656, 0.3283, 0.0017], ["Ga", 0.3371, 0.6698, 0.0012], ["Ga", 0.3339, 0.1701, 0.9981], ["Ga", 0.5021, 0.4998, 0.0079], ["Ga", 0.6656, 0.8281, 0.0003], ["Ga", 0.5021, 0.9987, 0.9986], ["Ga", 0.6734, 0.3345, 0.9983], ["Ga", 0.839, 0.669, 0.9991], ["Ga", 0.8344, 0.1665, 0.9986], ["N", 0.1686, 0.6672, 0.0116], ["N", 0.3355, 0.0024, 0.0109], ["N", 0.1668, 0.1637, 0.012], ["N", 0.335, 0.5017, 0.0132], ["N", 0.5013, 0.8331, 0.0126], ["N", 0.5033, 0.3324, 0.012], ["N", 0.6711, 0.6657, 0.0132], ["N", 0.8311, 0.9968, 0.0114], ["N", 0.6665, 0.1662, 0.0118], ["N", 0.8375, 0.5004, 0.0119], ["N", 0.0035, 0.8361, 0.0114], ["N", 0.0008, 0.3326, 0.0126], ["Ga", 0.1661, 0.6672, 0.0494], ["Ga", 0.3336, 0.0, 0.0487], ["Ga", 0.166, 0.1647, 0.0492], ["Ga", 0.3315, 0.5002, 0.0509], ["Ga", 0.5006, 0.8344, 0.0498], ["Ga", 0.5003, 0.33, 0.0501], ["Ga", 0.67, 0.6691, 0.0507], ["Ga", 0.8343, 0.0005, 0.0488], ["Ga", 0.6668, 0.1663, 0.049], ["Ga", 0.8339, 0.5001, 0.0492], ["Ga", 0.0011, 0.8349, 0.0487], ["Ga", 0.999, 0.3328, 0.0497], ["N", 0.0, 0.5, 0.062], ["N", 0.1667, 0.8333, 0.062], ["N", 0.0, 0.0, 0.062], ["N", 0.1667, 0.3333, 0.062], ["N", 0.3333, 0.6667, 0.062], ["N", 0.3333, 0.1667, 0.062], ["N", 0.5, 0.5, 0.062], ["N", 0.6667, 0.8333, 0.062], ["N", 0.5, 0.0, 0.062], ["N", 0.6667, 0.3333, 0.062], ["N", 0.8333, 0.6667, 0.062], ["N", 0.8333, 0.1667, 0.062], ["Ga", 0.0, 0.5, 0.0995], ["Ga", 0.1667, 0.8333, 0.0995], ["Ga", 0.0, 0.0, 0.0995], ["Ga", 0.1667, 0.3333, 0.0995], ["Ga", 0.3333, 0.6667, 0.0995], ["Ga", 0.3333, 0.1667, 0.0995], ["Ga", 0.5, 0.5, 0.0995], ["Ga", 0.6667, 0.8333, 0.0995], ["Ga", 0.5, 0.0, 0.0995], ["Ga", 0.6667, 0.3333, 0.0995], ["Ga", 0.8333, 0.6667, 0.0995], ["Ga", 0.8333, 0.1667, 0.0995], ["N", 0.1667, 0.6667, 0.1118], ["N", 0.3333, 1.0, 0.1118], ["N", 0.1667, 0.1667, 0.1118], ["N", 0.3333, 0.5, 0.1118], ["N", 0.5, 0.8333, 0.1118], ["N", 0.5, 0.3333, 0.1118], ["N", 0.6667, 0.6667, 0.1118], ["N", 0.8333, 1.0, 0.1118], ["N", 0.6667, 0.1667, 0.1118], ["N", 0.8333, 0.5, 0.1118], ["N", 0.0, 0.8333, 0.1118], ["N", 1.0, 0.3333, 0.1118], ["Ga", 0.1667, 0.6667, 0.1493], ["Ga", 0.3333, 1.0, 0.1493], ["Ga", 0.1667, 0.1667, 0.1493], ["Ga", 0.3333, 0.5, 0.1493], ["Ga", 0.5, 0.8333, 0.1493], ["Ga", 0.5, 0.3333, 0.1493], ["Ga", 0.6667, 0.6667, 0.1493], ["Ga", 0.8333, 1.0, 0.1493], ["Ga", 0.6667, 0.1667, 0.1493], ["Ga", 0.8333, 0.5, 0.1493], ["Ga", 0.0, 0.8333, 0.1493], ["Ga", 1.0, 0.3333, 0.1493], ["N", 0.0, 0.5, 0.1616], ["N", 0.1667, 0.8333, 0.1616], ["N", 0.0, 0.0, 0.1616], ["N", 0.1667, 0.3333, 0.1616], ["N", 0.3333, 0.6667, 0.1616], ["N", 0.3333, 0.1667, 0.1616], ["N", 0.5, 0.5, 0.1616], ["N", 0.6667, 0.8333, 0.1616], ["N", 0.5, 0.0, 0.1616], ["N", 0.6667, 0.3333, 0.1616], ["N", 0.8333, 0.6667, 0.1616], ["N", 0.8333, 0.1667, 0.1616], ["Ga", 0.0, 0.5, 0.1991], ["Ga", 0.1667, 0.8333, 0.1991], ["Ga", 0.0, 0.0, 0.1991], ["Ga", 0.1667, 0.3333, 0.1991], ["Ga", 0.3333, 0.6667, 0.1991], ["Ga", 0.3333, 0.1667, 0.1991], ["Ga", 0.5, 0.5, 0.1991], ["Ga", 0.6667, 0.8333, 0.1991], ["Ga", 0.5, 0.0, 0.1991], ["Ga", 0.6667, 0.3333, 0.1991], ["Ga", 0.8333, 0.6667, 0.1991], ["Ga", 0.8333, 0.1667, 0.1991], ["N", 0.1667, 0.6667, 0.2114], ["N", 0.3333, 1.0, 0.2114], ["N", 0.1667, 0.1667, 0.2114], ["N", 0.3333, 0.5, 0.2114], ["N", 0.5, 0.8333, 0.2114], ["N", 0.5, 0.3333, 0.2114], ["N", 0.6667, 0.6667, 0.2114], ["N", 0.8333, 1.0, 0.2114], ["N", 0.6667, 0.1667, 0.2114], ["N", 0.8333, 0.5, 0.2114], ["N", 0.0, 0.8333, 0.2114], ["N", 1.0, 0.3333, 0.2114], ["H", 0.3333, 1.0, 0.2309], ["H", 0.1667, 0.1667, 0.2309], ["H", 0.3333, 0.5, 0.2309], ["H", 0.5, 0.8333, 0.2309], ["H", 0.6667, 0.6667, 0.2309], ["H", 0.6667, 0.1667, 0.2309], ["H", 0.8333, 0.5, 0.2309], ["H", 0.0, 0.8333, 0.2309], ["H", 1.0, 0.3333, 0.2309], ["Ca", 0.7549, 0.091, 0.7201], ["Ca", 0.8378, 0.8692, 0.6686], ["Al", 0.6723, 0.8637, 0.7684], ["O", 0.3416, 0.0597, 0.9118], ["O", 0.9428, 0.2282, 0.8115], ["O", 0.2985, 0.2451, 0.7126], ["O", 0.9554, 0.7891, 0.6917], ["O", 0.5553, 0.5639, 0.8585], ["O", 0.5094, 0.7746, 0.7523], ["O", 0.8366, 0.6643, 0.9647], ["O", 0.9981, 0.0089, 0.9621], ["Ca", 0.2467, 0.6089, 0.6579], ["O", 0.9107, 0.6334, 0.7354], ["Al", 0.4903, 0.6827, 0.9467], ["Ca", 0.5096, 0.6825, 0.5905], ["Al", 0.1499, 0.4149, 0.8916], ["Ca", 0.186, 0.714, 0.864], ["O", 0.6637, 0.1283, 0.9155], ["O", 0.3167, 0.66, 0.5732], ["O", 0.3023, 0.5769, 0.7108], ["Ca", 0.2706, 0.1145, 0.8757], ["O", 0.4486, 0.355, 0.6344], ["Ca", 0.4327, 0.3608, 0.7896], ["Ca", 0.1407, 0.3232, 0.6974], ["Ca", 0.1659, 0.0046, 0.9443], ["O", 0.5015, 0.7873, 0.9198], ["O", 0.3723, 0.5227, 0.8069], ["O", 0.1333, 0.1641, 0.6178], ["Ca", 0.1754, 0.9863, 0.7023], ["O", 0.7984, 0.8108, 0.7696], ["O", 0.8829, 0.7367, 0.6342], ["O", 0.6775, 0.3438, 0.9634], ["O", 0.5507, 0.5049, 0.7437], ["O", 0.0415, 0.0889, 0.6776], ["Al", 0.717, 0.2594, 0.6322], ["Ca", 0.4056, 0.0096, 0.752], ["Ca", 0.2553, 0.1826, 0.6546], ["Ca", 0.6492, 0.4222, 0.8452], ["O", 0.0825, 0.6719, 0.9003], ["O", 0.6843, 0.8615, 0.5731], ["O", 0.1992, 0.5921, 0.7699], ["Ca", 0.3419, 0.9918, 0.5995], ["O", 0.3327, 0.6523, 0.9637], ["O", 0.3923, 0.1991, 0.7588], ["O", 0.4189, 0.641, 0.6294], ["O", 0.4623, 0.8244, 0.669], ["Ca", 0.6083, 0.6639, 0.8195], ["O", 0.389, 0.2495, 0.8389], ["O", 0.167, 0.3137, 0.5738], ["O", 0.022, 0.5304, 0.5735], ["Ca", 0.3922, 0.7567, 0.7909], ["Al", 0.245, 0.1973, 0.7451], ["Ca", 0.4298, 0.8278, 0.7117], ["O", 0.9213, 0.3058, 0.7065], ["O", 0.7024, 0.8885, 0.6318], ["O", 0.812, 0.4865, 0.9141], ["O", 0.6488, 0.4957, 0.8047], ["Ca", 0.2882, 0.3221, 0.9348], ["O", 0.012, 0.0105, 0.5723], ["O", 0.1757, 0.8216, 0.5742], ["O", 0.5452, 0.0857, 0.7156], ["O", 0.8885, 0.5085, 0.8571], ["Ca", 0.4953, 0.0464, 0.6664], ["O", 0.5478, 0.1205, 0.6241], ["Ca", 0.6943, 0.0835, 0.8027], ["O", 0.0879, 0.0395, 0.7446], ["Ca", 0.8771, 0.2983, 0.8489], ["O", 0.644, 0.1754, 0.8437], ["Ca", 0.1388, 0.4133, 0.7944], ["Ca", 0.9777, 0.1817, 0.646], ["Ca", 0.0743, 0.7731, 0.6537], ["Ca", 0.3337, 0.416, 0.8471], ["O", 0.2553, 0.5492, 0.8691], ["O", 0.1491, 0.677, 0.6199], ["Ca", 0.564, 0.6536, 0.7088], ["Ca", 0.908, 0.602, 0.6033], ["Ca", 0.3368, 0.8355, 0.9358], ["O", 0.7335, 0.4137, 0.6198], ["O", 0.8326, 0.1725, 0.9644], ["O", 0.6244, 0.8541, 0.8018], ["O", 0.1742, 0.8301, 0.9626], ["Al", 0.9309, 0.5152, 0.8898], ["O", 0.9731, 0.372, 0.8895], ["O", 0.1734, 0.3819, 0.6552], ["O", 0.6311, 0.7836, 0.9661], ["O", 0.729, 0.2569, 0.6657], ["O", 0.321, 0.9417, 0.8588], ["O", 0.2146, 0.2942, 0.8876], ["O", 0.7351, 0.4614, 0.6952], ["Ca", 0.6716, 0.512, 0.9421], ["O", 0.2499, 0.8487, 0.7245], ["O", 0.8136, 0.1882, 0.5694], ["Al", 0.1559, 0.156, 0.5849], ["Ca", 0.6983, 0.9856, 0.943], ["O", 0.499, 0.9783, 0.9635], ["Al", 0.1759, 0.4941, 0.9544], ["Al", 0.8943, 0.6193, 0.7022], ["O", 0.7323, 0.878, 0.7105], ["Ca", 0.5307, 0.3138, 0.7214], ["O", 0.4963, 0.0131, 0.5729], ["Al", 0.5536, 0.7636, 0.6492], ["Ca", 0.515, 0.1601, 0.9427], ["O", 0.7707, 0.0482, 0.763], ["Ca", 0.423, 0.0768, 0.8257], ["O", 0.9944, 0.5615, 0.6834], ["Al", 0.1794, 0.6748, 0.5864], ["O", 0.4835, 0.5333, 0.933], ["Ca", 0.9758, 0.0855, 0.7776], ["O", 0.3436, 0.1912, 0.9627], ["O", 0.4887, 0.4843, 0.576], ["O", 0.2062, 0.3007, 0.7663], ["Ca", 0.3042, 0.4155, 0.6179], ["O", 0.1895, 0.3588, 0.9674], ["Ca", 0.1186, 0.622, 0.7326], ["Ca", 0.9866, 0.3304, 0.5901], ["O", 0.8441, 0.2237, 0.6215], ["Ca", 0.8495, 0.8549, 0.5993], ["Ca", 0.9927, 0.6567, 0.9415], ["Ca", 0.3547, 0.5353, 0.7501], ["Al", 0.8471, 0.3806, 0.687], ["Ca", 0.8994, 0.8561, 0.7308], ["O", 0.2664, 0.9885, 0.6632], ["O", 0.6148, 0.6707, 0.6683], ["Ca", 0.7502, 0.5887, 0.7666], ["Ca", 0.5311, 0.3297, 0.5972], ["O", 0.2013, 0.477, 0.9225], ["O", 0.8194, 0.6735, 0.5746], ["Ca", 0.6726, 0.033, 0.5972], ["O", 0.4587, 0.9839, 0.7919], ["Ca", 0.464, 0.6144, 0.8926], ["Ca", 0.8443, 0.3145, 0.9347], ["Ca", 0.6626, 0.5142, 0.6509], ["O", 0.3147, 0.1585, 0.5759], ["O", 0.0268, 0.4998, 0.9634], ["Ca", 0.533, 0.0527, 0.8824]]}, "definitions": "The barrier for holes is the channel's valence edge less the insulator's, and that for electrons is the insulator's conduction edge less the channel's. By our own rule, the glass's valence edge passes over one filled level for every 20 anions, which in oxides usually puts it 0.2 to 0.7 eV under the highest, and with nitrogen can put it further. Its conduction edge passes over up to as many empty levels that are spread over fewer than ten atoms.", "run_times": ["r²SCAN and HSE06 on the channel's crystal (4 atoms): 11 s on 16 vCPUs (Intel Xeon).", "melt, quench and vibrations of the glass with PET-MAD, 6 runs (105 atoms): 868 to 1,106 s each on 4 vCPUs (Intel Xeon).", "r²SCAN relaxation of the glass in the DFT code, 6 runs (105 atoms): 165 to 1,285 s each on 16 vCPUs (AMD EPYC, Intel Xeon).", "levels of the glass in the DFT code, once with HSE06 and twice with dielectric-dependent PBE0, 6 runs (105 atoms): 222 to 807 s each on 16 vCPUs (AMD EPYC, Intel Xeon).", "melt and quench of the insulator on the channel with PET-MAD, 10 runs (303 atoms): 1,253 to 3,545 s each on 16 vCPUs (AMD EPYC).", "r²SCAN relaxation of the stack in the DFT code, 10 runs (393 atoms): 460 to 1,473 s each on 16 vCPUs (AMD EPYC, Intel Xeon)."]}